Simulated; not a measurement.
{"formula": "Zr2MnNi2", "space_group": "Immm", "property": "altermagnetism and spin splitting", "method": {"name": "r²SCAN", "program": "dft", "known_error": "Its classing of a given order agreed with a second analysis for all 137 antiferromagnets in our tests, so it is as sure as the calculated order and structure."}, "notes": ["The remaining notes are on the crystal's structure and ground state.", "r²SCAN can give a metal moments that are too large, or that the real one lacks, and can choose the wrong order."], "structure": {"cell": {"a": 4.049, "b": 5.155, "c": 7.732}, "sites": [["Zr", "4i", 0, 0, 0.2962], ["Mn", "2b", 0, 0.5, 0.5], ["Ni", "4g", 0, 0.2664, 0]], "relaxed_in": "r²SCAN", "starting_structure": "a calculated one from the Alexandria database"}, "values": {"is_altermagnet": false, "largest_spin_moment_within_a_sphere_μB": 3.45}, "ground_state": {"method": "r²SCAN", "program": "dft", "energy_above_hull_meV_per_atom": 32, "magnetic_order": "antiferromagnetic"}, "notes_on_the_results": {"notes": ["In the calculated order, spins are parallel out to 4.05 Å, and opposed in all of the Mn–Mn pairs at 5.07 Å and in none at 5.16 Å. The real crystal's pattern can be another.", "It isn't an altermagnet, since a translation takes one spin's atoms to the other's, which makes the two spins' bands the same at every k-point. None of the orders that were searched is one."]}}